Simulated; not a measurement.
{"formula": "Ca2Pt6Si", "space_group": "C2/m", "property": "relaxed structure and formation energy", "method": {"name": "r²SCAN", "program": "our DFT code", "known_error": "On alloys and other crystals with few anions or none in our tests, it missed measured formation enthalpies by 0.05 eV per atom and volumes by 1.5% on average. Its competing phases and elements may have used any of our builds. Put on one zero, their energies agreed within 0.13 meV per atom in nine of ten, but about one magnetic run in fifty ended in another state."}, "notes": ["A learned potential took the relaxation's first steps, and DFT finished it. No distortion of lower symmetry was looked for, except any that an order of spins or orbitals brings, so the crystal may be unstable against one.", "The values with spin–orbit coupling rest on a further run, with no atom moved. All the others leave it out. In our tests on six compounds, our DFT code and VASP differed by 0.01 eV per atom on average in the coupling's effect on the formation energy.", "The hull is built from a list of measured and predicted phases of these elements, in the same method. Most of those were relaxed by a learned potential and then loosely by DFT, which in a few left the potential's cell as it was.", "In our tests the cohesive energies of 22 transition metals missed by 0.4 eV per atom on average, and a compound carries its elements' errors in proportion.", "The states at the Fermi level are averaged over about 0.1 eV.", "A label such as Pt1 counts that element's sites, in the structure's order.", "The formation energy is relative to fcc Ca, fcc Pt and diamond Si.", "Our list of phases has no other structure of this formula, so none was compared."], "values": {"formation_energy_eV_per_atom": -0.908, "energy_above_hull_meV_per_atom": 31, "cohesive_energy_eV_per_atom": 5.68, "band_gap_eV": 0.0, "states_at_fermi_level_per_eV_per_atom": 0.31, "unenhanced_sommerfeld_coefficient_mJ_per_K2_per_mol_of_atoms": 0.73, "density_g_per_cm3": 13.39, "volume_Å3_per_atom": 17.62, "magnetic_order": "none", "formation_energy_with_spin_orbit_eV_per_atom": -0.864, "band_gap_with_spin_orbit_eV": 0.0, "states_at_fermi_level_with_spin_orbit_per_eV_per_atom": 0.29, "dimensions_of_bonding": 3, "is_polar": false, "nearest_neighbours_Å": {"Pt–Si": 2.41, "Ca–Pt": 2.92}, "neighbours": {"Ca": "11 Pt (9 at 2.92 to 3.11 and 2 at 3.64 Å), 3 Si (1 at 3.31 and 2 at 3.32 Å) and 3 Ca (1 at 3.61 and 2 at 3.63 Å)", "Pt1": "1 Si at 2.41 Å, 7 Pt (2 at 2.74, 2 at 2.80 and 3 at 2.83 Å) and 3 Ca (2 at 2.94 and 1 at 3.11 Å)", "Pt2": "1 Si at 2.44 Å, 6 Pt at 2.72 to 2.84 Å and 4 Ca (3 at 2.92 to 3.08 and 1 at 3.64 Å)", "Si": "6 Pt (2 at 2.41 and 4 at 2.44 Å) and 6 Ca (2 at 3.31 and 4 at 3.32 Å) [distorted icosahedron]"}, "lowest_mixture_of_other_formulas": [{"formula": "CaPt2", "space_group": "Fd-3m", "share_of_atoms": 0.667, "formation_energy_eV_per_atom": -1.024, "structure_is_from": "the Materials Project"}, {"formula": "Pt2Si", "space_group": "I4/mmm", "share_of_atoms": 0.333, "formation_energy_eV_per_atom": -0.769, "structure_is_from": "the Materials Project"}], "energy_above_that_mixture_meV_per_atom": 31}, "structure": {"cell": {"a": 9.602, "b": 5.56, "c": 6.137, "beta": 104.53}, "sites": [["Ca", "4i", 0.3566, 0, 0.1424], ["Pt", "4i", 0.1162, 0, 0.6951], ["Pt", "8j", 0.1357, 0.255, 0.3042], ["Si", "2a", 0, 0, 0]], "relaxed_in": "r²SCAN", "before_relaxation": {"source": "a calculated one from the Alexandria database", "space_group": "C2/m", "cell": {"a": 9.712, "b": 5.624, "c": 6.138, "beta": 104.66}, "sites": [["Ca", "4i", 0.3567, 0, 0.1461], ["Pt", "4i", 0.1169, 0, 0.6958], ["Pt", "8j", 0.1352, 0.2559, 0.3043], ["Si", "2a", 0, 0, 0]]}}, "notes_on_the_results": {"notes": ["The relaxed crystal is itself among the listed phases, one from Alexandria.", "No lower state came from starting with parallel spins."]}, "run_times": {"relaxation_and_ground_state": ["The learned potential PET-MAD, first guess at the structure, which DFT may not use (9 atoms): 11 s on 4 vCPUs (Intel Xeon).", "Our DFT code, r²SCAN single point, 2 runs (9 atoms): 13 s (4×4×4 k-mesh, spin-polarised) and 13 s (240 k-points, light settings) on 4 vCPUs (Intel Xeon).", "Our DFT code, r²SCAN single point, 3 runs (9 atoms): from 10 s (240 k-points, spin-polarised, light settings) to 16 s (567 k-points) on 16 vCPUs (AMD EPYC), summing to 39 s.", "Our DFT code, r²SCAN relaxation, 2 runs (9 atoms): 15 s (567 k-points, 4 steps) and 19 s (240 k-points, 5 steps) on 16 vCPUs.", "Our DFT code, r²SCAN single point with band energies (9 atoms, 294 k-points, bands at 375 k-points): 13 s on 16 vCPUs (AMD EPYC).", "Our DFT code, r²SCAN single point with density of states (9 atoms, 135 k-points, 1,080-point k-mesh for the density of states): 16 s on 16 vCPUs (AMD EPYC).", "Our DFT code, r²SCAN+SOC single point with density of states (9 atoms, 135 k-points, 1,080-point k-mesh for the density of states): 49 s on 16 vCPUs (AMD EPYC).", "Together these used 43 vCPU-minutes."]}}